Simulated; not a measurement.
{"title": "Diffusion of Ag through ordered TiTaN₂, by N vacancies", "series": ["Ag in conducting nitrides, on a non-metal's site", "Guests in ordered TiTaN₂, on the N site"], "method": "Plane-wave PAW DFT in our DFT code, in a neutral periodic cell of the ideal crystal, of fixed size, at 0 K, with no zero-point energy or spin–orbit coupling. The learned potential PET-OMat-S 1.0 proposed starting structures, and gives none of the values. r²SCAN relaxed them with quicker settings: a 2×2×2 k-mesh, a smearing of 0.2 eV, coarser grids, larger cores for a host's late metals, and plane waves that fade out around 390 eV. r²SCAN's energies are single points at those structures, on a 6×6×6 mesh (interpolated from a coarser one) with that cutoff at 510 eV and a search for lower electronic and magnetic states, and are extrapolated from a smearing of 0.1 eV to none. PBEsol, RPBE and optB86b-vdW gave single points on the coarse mesh, with spin only where r²SCAN has moments and with those structures stretched to each one's own lattice, and take r²SCAN's correction for the mesh. HSE06 did likewise at r²SCAN's lattice, for r²SCAN's lowest form and highest saddle alone, though a hybrid on so coarse a mesh is unreliable in a conductor. Tantalum has 13 valence electrons.", "search": "The potential found 22 forms and tried 117 paths between them. r²SCAN then made 20 relaxations, screened the saddles that could matter by single points, and made 21 climbing-image elastic bands, from bent starts. No saddle's vibrations were calculated. The search allows one vacancy, within 5.5 Å of the guest, and at most one host atom on a wrong site, so it leaves out clusters of vacancies. This is diffusion through the perfect lattice, while in a real film grain boundaries are often much faster.", "definitions": "The migration barrier is the highest saddle of the lowest path found on which the guest can travel without end, over the defect's lowest form. The pair has to travel as a whole, so the vacancy must also get round the guest, or leave it and come back. A binding energy is positive where the two attract. The activation energies are the highest saddle over the lone guest on its site, with and without the cost of making the vacancy, and hold at low temperature while few guests are paired. But where a vacancy costs less than the binding energy, most guests on these sites are paired in equilibrium, so the one with equilibrium vacancies counts from the pair, and equals the migration barrier. Clusters aren't allowed for. A guest that prefers another sort of site has to pay that difference too. A removed host atom joins its own pure element (hexagonal close-packed Ti; body-centred cubic Ta; N₂ gas), so energies for different sites aren't for one equilibrium. A relaxation volume is by how much the defect would swell the crystal at a fixed shape (which the bulk modulus also assumes), and directions are on the conventional cell's three axes.", "known_errors": "Against measurements, the main method's activation energies with equilibrium vacancies, taken at a pure element's chemical potential or midway between the two and not at these records' narrower limits, were 51% off on average (2.25 eV, and at worst 101% too high, for Mo in MoSi₂) for 10 cases in TiC, ZrC, NbC, NiAl, MoSi₂, TiSi₂, CoSi₂ and TiN, and 9 were too high. That misses our mark for the values. The other functionals erred alike. The cell's size and the search's limits explain a part. The rest, which wasn't tested, is probably that real samples are off stoichiometry, and diffuse by clusters of defects or along boundaries. So diffusion in a real film may be many decades faster. The barrier wasn't checked apart from the other terms. In tests, a final mesh 1.6 times as dense moved 9 barriers by 0.01 eV on average (0.4% of their size, and 0.03 eV at most), and 21 vacancies' formation energies by 0.03 eV on average (1.4% of their size, and 0.13 eV at most). Cells of twice the size moved 14 barriers by 0.09 eV on average (3.0% of their size, and 0.39 eV at most), and 12 vacancies' formation energies by 0.07 eV on average (2.3% of their size, and 0.29 eV at most). VASP in our DFT code's place moved 7 barriers by 0.01 eV on average (0.3% of their size, and 0.02 eV at most), and 4 vacancies' formation energies by 0.01 eV on average (0.3% of their size, and 0.02 eV at most). The search can miss a lower path or form. Of 53 routes that a test searched again, twice as hard and with other potentials, 4 ended with a saddle or a resting form over 0.1 eV lower, and 2 with one that much higher, by up to 23% of the barrier. Binding energies are less sure in proportion. The denser mesh moved 7 of them by 0.03 eV on average (9% of their size, and 0.06 eV at most), and the larger cells moved 10 by 0.04 eV (10%, and 0.14 eV at most).", "host": {"name": "ordered TiTaN₂", "structure": "rock salt with its two metals in the γ-LiFeO₂ order, as a model of the random alloy", "space_group": "I4_1/amd (141)", "r²SCAN lattice constants, Å": [4.319, 4.319, 8.647], "r²SCAN bulk modulus, GPa": 322, "supercell": "128 sites, at least 12.22 Å from their images", "formation energy, eV per atom": {"r²SCAN": -1.5, "PBEsol": -1.53, "RPBE": -1.12, "optB86b-vdW": -1.53}, "r²SCAN mean Bader charges, e": {"Ti": 1.74, "Ta": 2.06, "N": -1.9}}, "values": {"migration barrier, eV": {"r²SCAN": 2.81, "PBEsol": 2.9, "RPBE": 2.53, "optB86b-vdW": 2.88, "HSE06": 2.49}, "vacancy's formation energy, eV": {"against pure N": {"r²SCAN": 1.84, "PBEsol": 2.62, "RPBE": 1.51, "optB86b-vdW": 2.46}}, "activation energy with equilibrium vacancies, eV": {"against pure N": {"r²SCAN": 4.41, "PBEsol": 4.74, "RPBE": 3.57, "optB86b-vdW": 4.7}}, "binding energy of the lowest pair, eV": {"r²SCAN": 0.24, "PBEsol": 0.78, "RPBE": 0.48, "optB86b-vdW": 0.63}, "activation energy at a fixed concentration of vacancies, eV": {"r²SCAN": 2.57, "PBEsol": 2.11, "RPBE": 2.06, "optB86b-vdW": 2.25}, "r²SCAN binding energy of a pair 5.29 Å apart, partly with the quicker settings, eV": -0.11, "the path's highest hop that moves the guest": {"in which": "the guest moves 2.27 Å", "its top over the lowest pair, eV": {"r²SCAN": 1.93, "PBEsol": 1.92, "RPBE": 1.79, "optB86b-vdW": 2.0}}, "directions": "That barrier is for travel along [0 1 0] or any equivalent. A vacancy that goes further than 5.5 Å from the guest wasn't tried, and might open more directions at that barrier.", "migration barrier in all three dimensions (an upper bound), eV": {"r²SCAN": 2.87, "PBEsol": 3.05, "RPBE": 2.67, "optB86b-vdW": 3.0}, "agreement": "r²SCAN, PBEsol, RPBE and optB86b-vdW put the migration barrier from 2.53 to 2.90 eV, a spread of 13% of r²SCAN's value."}, "rates": {"about": "Each is log₁₀ of a rate in s⁻¹, as ν exp(−E/kT) with that functional's energy. ν is 17 THz, the frequency in a sine-shaped well of the limiting hop's r²SCAN height, length and mass. That leaves out the entropy and the number of equivalent hops, which can add two or more decades, and an error of 0.1 eV is 0.75 decades at 400 °C.", "one pair's passages over the highest saddle": {"100 °C": {"r²SCAN": -24.7, "PBEsol": -25.9, "RPBE": -21.0, "optB86b-vdW": -25.7}, "400 °C": {"r²SCAN": -7.8, "PBEsol": -8.5, "RPBE": -5.7, "optB86b-vdW": -8.3}, "800 °C": {"r²SCAN": 0.0, "PBEsol": -0.4, "RPBE": 1.3, "optB86b-vdW": -0.3}}}, "the lowest form, in r²SCAN": {"form": "The guest is on a site of N, 0.16 Å from its centre. Empty site: N (4.2 Å from the guest).", "guest's nearest atoms' distances, Å": {"Ti": [2.36, 2.45, 2.45], "Ta": [2.48, 2.52, 2.55], "N": [2.86, 2.86, 2.91, 3.01, 3.01, 3.03]}, "guest's Bader charge, e": -0.81, "guest's Bader volume, Å³": 16.6, "guest's moment, μB": 0.0, "relaxation volume, Å³": 12.7, "atoms around the guest (x y z from it, Å)": "Ti -0.16 0.00 2.36; Ti -0.08 2.43 -0.24; Ti -0.08 -2.44 -0.24; Ta 2.48 0.00 -0.19; Ta -2.50 0.00 -0.27; Ta -0.04 0.00 -2.55; N -0.06 2.11 1.94; N -0.06 -2.11 1.94; N 2.09 0.00 2.04; N 2.11 2.15 -0.17; N 2.11 -2.15 -0.17; N -2.28 0.00 2.00; N -2.25 2.14 -0.15; N -2.25 -2.14 -0.14; N -0.09 2.15 -2.29; N -0.09 -2.15 -2.29; N 2.12 0.00 -2.34; N -2.23 0.00 -2.36"}, "the highest saddle, in r²SCAN": {"on a hop in which": "an atom of N moves 1.73 Å", "that atom's nearest atoms' distances, Å": {"Ti": [1.88], "Ta": [1.94, 2.1], "Ag": [2.36]}, "guest's nearest atoms' distances, Å": {"N": [2.36, 2.87, 3.02, 3.03], "Ti": [2.36, 2.42, 2.56], "Ta": [2.46, 2.57, 2.73]}, "guest's Bader charge, e": -0.87, "guest's Bader volume, Å³": 17.2, "guest's moment, μB": 0.0, "relaxation volume, Å³": 19.8, "atoms around the guest (x y z from it, Å)": "N -0.55 -1.06 2.03; Ti 0.48 0.50 2.26; Ti 0.12 -2.35 -0.58; Ta -2.37 0.27 -0.58; Ti 0.24 2.50 -0.47; Ta 2.53 0.06 -0.49; Ta 0.18 0.17 -2.72; N -2.05 -1.95 -0.47; N 2.42 0.19 1.79; N 0.19 2.44 1.78; N 2.27 -2.04 -0.47; N -2.01 2.32 -0.46; N 2.32 2.23 -0.45; N 0.14 -2.03 -2.58; N -1.98 0.12 -2.65; N 0.11 2.30 -2.53; Ta 2.18 -2.02 1.71; Ta -2.12 -2.13 1.67; N 2.29 0.16 -2.62; Ta -2.04 2.22 1.75"}, "path": {"about": "Energies here are r²SCAN's with the quicker settings, over form A, which is the lowest with the final ones. These hops can be repeated without end, and each round advances the guest by 2.16 Å along [0 1 0] on average.", "forms": {"A": {"energy, eV": 0.0, "form": "The guest is on a site of N, 0.16 Å from its centre. Empty site: N (4.2 Å from the guest)."}, "B": {"energy, eV": 0.19, "form": "The guest is on a site of N, 0.38 Å from its centre. Empty site: N (2.6 Å from the guest)."}, "C": {"energy, eV": 2.47, "form": "The guest is on a site of N, 0.56 Å from its centre. Empty or shared sites: Ti (1.7 Å from the guest), N (2.5 Å from the guest), N (2.6 Å from the guest). An atom of Ti (2.3 Å from the guest) lies off the sites, 1.9 Å from an atom of N. An atom of N (2.5 Å from the guest) lies off the sites, 1.9 Å from an atom of Ti."}, "D": {"energy, eV": 0.33, "form": "The guest is on a site of N, 0.31 Å from its centre. Empty site: N (2.8 Å from the guest)."}}, "hops": [{"from": "B", "to": "C", "in which": "an atom of N moves 1.6 Å", "top, eV": 2.7}, {"from": "C", "to": "D", "in which": "an atom of N moves 1.73 Å", "top, eV": 2.75}, {"from": "D", "to": "C", "in which": "an atom of N moves 1.73 Å", "top, eV": 2.75}, {"from": "C", "to": "B", "in which": "an atom of N moves 1.6 Å", "top, eV": 2.7}, {"from": "B", "to": "B", "in which": "the guest moves 2.27 Å", "top, eV": 1.88}]}, "run_times": ["r²SCAN relaxation of the perfect supercell, in our DFT code (128 atoms): 82 s on 16 vCPUs (AMD EPYC).", "r²SCAN single points at the full cutoff, on the fine mesh with a search for lower electronic states, and on the coarse mesh, in our DFT code, 9 runs (127 to 128 atoms): 547 to 1,381 s each on 32 vCPUs (AMD EPYC, AMD EPYC 9755, Intel Xeon).", "single points in PBEsol, RPBE, optB86b-vdW, in our DFT code, 4 runs (127 to 128 atoms): 118 to 1,190 s each on 8 vCPUs (AMD EPYC).", "relaxations of a reference crystal or molecule in each functional, in our DFT code, 10 runs (1 to 8 atoms): 5 to 110 s each on 8 vCPUs (AMD EPYC).", "a search for forms and paths with the learned potential PET-OMat-S 1.0, which only proposes structures (127 atoms): 1,121 s on 8 vCPUs (Intel Xeon).", "a stretch of the search for the lowest path, which is many r²SCAN relaxations and elastic bands, in our DFT code, 7 runs (127 atoms): 769 to 4,880 s each on 16 vCPUs (AMD EPYC, AMD EPYC 9755, Intel Xeon).", "single points in HSE06, in our DFT code (127 atoms): 57 s on one H100.", "a search for single sites' forms with the learned potential PET-OMat-S 1.0, which only proposes structures, 2 runs (127 to 128 atoms): 79 to 426 s each on 4 vCPUs (AMD EPYC, Intel Xeon).", "r²SCAN relaxations of one site, in our DFT code, 2 runs (127 to 128 atoms): 220 to 265 s each on 8 vCPUs (AMD EPYC, Intel Xeon)."]}